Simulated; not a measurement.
{"series": "Loss of H from SnH2Z2 as a radical, in the gas", "what_changes": "the ligand Z, which stays", "about": "These values are gathered from the members' own records, and the series may have further members that aren't given here. A pair of members is compared in the methods that have both. The methods disagree on it if two put it in opposite orders, each by more than any stated margin, and it's otherwise too close to tell if one is within that margin. Signs are counted likewise. A percentage is null where the mean size is within the margin. Agreement between methods doesn't show that they're right.", "quantities": [{"quantity": "the reaction's enthalpy at 298 K, in kJ/mol", "methods_and_checks": ["Single points, in Gaussian bases, on PBE0-D3(BJ) structures, with shared vibrational and spin–orbit terms. CCSD(T) is in a triple-zeta basis, with MP2's correction to quadruple zeta. A member may never have been made. The check that follows covers only the members that are marked as within it. On 36 measured main-group bond enthalpies (nearly all to H, halogens or alkyls, and none of them to Ga or In), ωB97M-V is off by a mean of 10 kJ/mol (3.1%), and passes the marks that were set beforehand."], "members": [{"member": "SnH2Me2 (Z = Me)", "note": "It's within the check.", "ωB97M-V": 319.5, "PBE0-D3(BJ)": 307.9, "r²SCAN-D4": 307.9, "ωB97M(2)": 321.8, "CCSD(T)": 322.3}, {"member": "SnH2Et2 (Z = Et)", "note": "It's within the check.", "ωB97M-V": 317.7, "PBE0-D3(BJ)": 305.5, "r²SCAN-D4": 304.9, "ωB97M(2)": 319.6, "CCSD(T)": 319.8}, {"member": "SnH2F2 (Z = F)", "note": "It's within the check.", "ωB97M-V": 305.2, "PBE0-D3(BJ)": 292.8, "r²SCAN-D4": 290.7, "ωB97M(2)": 307.4, "CCSD(T)": 311.4}, {"member": "SnH2Cl2 (Z = Cl)", "note": "It's within the check.", "ωB97M-V": 300.6, "PBE0-D3(BJ)": 287.2, "r²SCAN-D4": 285.5, "ωB97M(2)": 304.3, "CCSD(T)": 305.1}, {"member": "SnH2Br2 (Z = Br)", "note": "It's within the check.", "ωB97M-V": 295.3, "PBE0-D3(BJ)": 281.2, "r²SCAN-D4": 279.4, "ωB97M(2)": 299.2, "CCSD(T)": 299.5}, {"member": "SnH2I2 (Z = I)", "note": "It's within the check.", "ωB97M-V": 288.0, "PBE0-D3(BJ)": 272.9, "r²SCAN-D4": 270.7, "ωB97M(2)": 291.7, "CCSD(T)": 290.5}, {"member": "SnH2(NMe2)2 (Z = NMe2, dimethylamido)", "note": "It's within the check.", "ωB97M-V": 295.8, "PBE0-D3(BJ)": 275.6, "r²SCAN-D4": 264.7, "ωB97M(2)": 296.5, "CCSD(T)": 296.6}], "agreement": {"margin": 4.0, "all methods": {"on_each_member's_sign": {"agree": 7, "disagree": 0}, "on_each_pair's_order": {"agree": 17, "disagree": 1, "too_close_to_tell": 3}}, "PBE0-D3(BJ) against ωB97M-V": {"on_each_member's_sign": {"agree": 7, "disagree": 0}, "on_each_pair's_order": {"agree": 18, "disagree": 0, "too_close_to_tell": 3}, "mean_difference": -14.1, "mean_absolute_difference_as_percent_of_the_mean_size": 4.7, "mean_absolute_difference_in_changes_between_members_as_percent_of_their_mean_size": 22.4}, "r²SCAN-D4 against ωB97M-V": {"on_each_member's_sign": {"agree": 7, "disagree": 0}, "on_each_pair's_order": {"agree": 18, "disagree": 1, "too_close_to_tell": 2}, "mean_difference": -16.9, "mean_absolute_difference_as_percent_of_the_mean_size": 5.6, "mean_absolute_difference_in_changes_between_members_as_percent_of_their_mean_size": 46.3}, "ωB97M(2) against ωB97M-V": {"on_each_member's_sign": {"agree": 7, "disagree": 0}, "on_each_pair's_order": {"agree": 18, "disagree": 0, "too_close_to_tell": 3}, "mean_difference": 2.63, "mean_absolute_difference_as_percent_of_the_mean_size": 0.9, "mean_absolute_difference_in_changes_between_members_as_percent_of_their_mean_size": 9.9}, "CCSD(T) against ωB97M-V": {"on_each_member's_sign": {"agree": 7, "disagree": 0}, "on_each_pair's_order": {"agree": 19, "disagree": 0, "too_close_to_tell": 2}, "mean_difference": 3.3, "mean_absolute_difference_as_percent_of_the_mean_size": 1.1, "mean_absolute_difference_in_changes_between_members_as_percent_of_their_mean_size": 15.3}}}, {"quantity": "the length of the bond that breaks, in Å", "methods_and_checks": ["Relaxed in PBE0-D3(BJ), in the DFT code. On 33 measured gas-phase bond lengths, PBE0-D3(BJ) is off by a mean of 0.009 Å (0.5%), and passes the marks that were set beforehand."], "members": [{"member": "SnH2Me2 (Z = Me)", "PBE0-D3(BJ)": 1.717}, {"member": "SnH2Et2 (Z = Et)", "PBE0-D3(BJ)": 1.719}, {"member": "SnH2F2 (Z = F)", "PBE0-D3(BJ)": 1.695}, {"member": "SnH2Cl2 (Z = Cl)", "PBE0-D3(BJ)": 1.697}, {"member": "SnH2Br2 (Z = Br)", "PBE0-D3(BJ)": 1.699}, {"member": "SnH2I2 (Z = I)", "PBE0-D3(BJ)": 1.702}, {"member": "SnH2(NMe2)2 (Z = NMe2, dimethylamido)", "PBE0-D3(BJ)": 1.718}]}]}